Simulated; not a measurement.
{"formula": "RbFeCrF6", "space_group": "C2", "property": "magnetic ground state among collinear orders", "method": {"name": "r²SCAN+U (U = 2.5 eV on Fe and 1 eV on Cr)", "program": "dft", "known_error": "On oxides and halides with a U in our tests, it told rightly whether a magnet has a net moment or is an antiferromagnet in 158 of 184, missed measured ordered moments by 0.3 μB on average, and gave an order to 10 of 11 that really have none. Its competing phases and elements may have used any of our builds. Put on one zero, their energies agreed within 0.13 meV per atom in nine of ten, but about one magnetic run in fifty ended in another state."}, "notes": ["The moments are spins alone, and a site's is that within a sphere whose radius is about 0.4 of its atom's shortest bond.", "A label such as F2 counts that element's sites, in the structure's order.", "The crystal's structure is within 0.1 Å of space group P312.", "In our tests on five chlorides and bromides, the gap in r²SCAN with a U was up to 1.5 eV too narrow. We have tested no fluoride, whose gap may be several eV too narrow.", "With a U, an order of the d orbitals can distort a crystal far more than it really does."], "caution": "Some of these results are doubtful; see the notes after them.", "structure": {"cell": {"a": 5.349, "b": 9.35, "c": 6.036, "beta": 90.08}, "sites": [["Rb", "2a", 0, 0, 0], ["Fe", "2b", 0, 0.6664, 0.5], ["Cr", "2b", 0, 0.334, 0.5], ["F", "4c", 0.1233, 0.4901, 0.3231], ["F", "4c", 0.1653, 0.1953, 0.3197], ["F", "4c", 0.1989, 0.8205, 0.3271]], "relaxed_in": "r²SCAN+U (U = 2.5 eV on Fe and 1 eV on Cr)", "starting_structure": "a calculated one from the Alexandria database"}, "values": {"magnetic_order": "ferromagnetic", "kind_of_order_is_decided_in_this_method": false, "net_moment_μB_per_formula_unit": 7.0, "magnetisation_T": 0.54, "site_moments_μB": {"Fe": 3.5, "Cr": 2.41, "F2": 0.04, "F1": 0.04, "F3": 0.04}, "list_of_orders": [{"order": "parallel spins", "energy_meV_per_magnetic_atom": 0}, {"order": "spins opposed in none of the Cr–Fe pairs at 3.10 Å and all of the Fe–Fe pairs at 6.04 Å", "energy_meV_per_magnetic_atom": 0.0}, {"order": "spins opposed in 1/3 of the Cr–Fe pairs at 3.10 Å and none of the Fe–Fe pairs at 6.04 Å", "energy_meV_per_magnetic_atom": 1.3}, {"order": "Cr opposed to Fe (spins opposed in all of the Cr–Fe pairs at 3.10 Å and none of the Fe–Fe pairs at 6.04 Å)", "energy_meV_per_magnetic_atom": 6.8}]}, "ground_state": {"method": "r²SCAN+U", "program": "dft", "energy_above_hull_meV_per_atom": 22}, "notes_on_the_results": {"notes": ["By their coarse meshes of k-points, the list's energies can be several meV off.", "The crystal's relaxation began in space group P312 with 9 atoms in the primitive cell, and didn't keep that symmetry.", "The crystal lies 22 meV per atom above another structure of this formula, one built by analogy with a form of RbCoCrF₆, in space group Imma.", "The magnetic order is undecided, since the lowest states are too close to rank with confidence. One of them has opposed spins and no net moment, and the values are for another.", "This is the lowest state found from 14 collinear starts. The list's distances and energies, per Fe or Cr atom, are from rougher runs with fewer k-points, on the structure relaxed from parallel spins. With the full k-points, and relaxed only where that promised a gain, the best other state lies within 0.1 meV per Fe or Cr atom of it. The list leaves out further states, from +1.3 up.", "The electrons with a U may settle in several states, and this is the lowest that a search found in this cell. The orbitals with a U have less symmetry than the starting structure, and the atoms were free to follow."]}}